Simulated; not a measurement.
{"formula": "Th2RuSe", "space_group": "R-3m", "property": "plasma frequency and Fermi velocity", "method": {"name": "r²SCAN+rVV10", "program": "The DFT code and BoltzTraP2 26.3.1", "known_error": "In our tests on 28 metals, its plasma frequencies missed the measured ones by 13% in the median and were mostly too high, most of all in the magnets Fe and FeSn, at 1.7 and 2.6 times the measured."}, "notes": ["BoltzTraP2 interpolated the bands from 4336 irreducible k-points. The sums over the Fermi surface are at 300 K, without spin–orbit coupling. The plasma frequency is Drude's, unscreened. All electrons are taken to have one mean free path λ, which isn't calculated. Correlations that make electrons heavier are left out."], "structure": {"cell": {"a": 4.067, "c": 22.061}, "sites": [["Th", "6c", 0, 0, 0.2624], ["Ru", "3a", 0, 0, 0], ["Se", "3b", 0, 0, 0.5]], "relaxed_in": "r²SCAN+rVV10", "starting_structure": "a calculated one from the Alexandria database"}, "values": {"plasma_frequency_eV": 2.69, "rms_fermi_velocity_1e5_m_per_s": 5.35, "resistivity_times_mean_free_path_1e-16_ohm_m2": 38.2, "lowest_plasma_frequency_eV": 1.24, "highest_plasma_frequency_eV": 3.17, "resistivity_times_mean_free_path_along_best_axis_1e-16_ohm_m2": 27.9, "resistivity_times_mean_free_path_along_worst_axis_1e-16_ohm_m2": 145}, "ground_state": {"method": "r²SCAN+rVV10", "program": "dft", "energy_above_hull_meV_per_atom": 0, "magnetic_order": "none"}, "notes_on_the_results": {"notes": ["The plasma frequency is 3.17 eV in the ab plane and 1.24 along c, with a root mean square of 2.69. On their own k-mesh, these sums have 0.25 states per eV and atom at the Fermi level.", "The resistivity times λ is 27.9 × 10⁻¹⁶ Ω m² in the ab plane and 145 along c, with a harmonic mean of 38.2."]}, "run_times": {"this_property": ["r²SCAN+rVV10 single point with band energies, 2 runs (4 atoms, 500 k-points): 6 s (bands at 98 k-points) and 7 s (bands at 213 k-points) on 4 vCPUs (AMD EPYC).", "r²SCAN+rVV10 single point with band energies, 8 runs (4 atoms, 500 k-points): from 6 s (bands at 320 k-points) to 19 s (bands at 2,168 k-points) on 16 vCPUs (Intel Xeon), summing to 90 s.", "BoltzTraP2, band interpolation and Boltzmann transport, 4 runs (4 atoms, 2 bands): from 5 s (98 irreducible k-points) to 14 s (1,513 irreducible k-points) on 4 vCPUs (AMD EPYC), summing to 29 s.", "BoltzTraP2, band interpolation and Boltzmann transport (4 atoms, 2 bands, 4,336 irreducible k-points): 64 s on 32 vCPUs (AMD EPYC).", "Together these used 61 vCPU-minutes."]}}